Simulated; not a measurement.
{"guest": "Hf", "face": "CsCl-type RuSi(110)", "about": "Hf in place of Si, from the face inwards. That bears on whether it gathers at the face of a growing film of RuSi, or is buried in it. The face was cut from the crystal with a = 2.93 Å, with Ru and Si outermost.", "method": "Plane-wave PAW DFT in VASP 6.6.1, with its usual datasets at 450 eV. rev-vdW-DF2 made the structures, from the proposals of the learned potential PET-MAD. RPBE, BEEF-vdW and r²SCAN+rVV10 are single points on those, with all lengths scaled to each one's own lattice. The face is an ideal one, in a small cell with no other defect, and energies are electronic unless they say otherwise. The slab is Ru36Si36, 10.4 Å thick with its lowest 24 atoms held, in a cell of 0.73 nm² by 23.9 Å. Its k-mesh is 3×3 for structures and 4×4 shifted for energies, which are extrapolated from a Gaussian smearing of 0.2 eV, and have a dipole correction. The slab's runs have no spin, and each state was tested for a magnet from one start in rev-vdW-DF2. Against rev-vdW-DF2's, lengths are +0.6% in RPBE, +0.3% in BEEF-vdW, -0.6% in r²SCAN+rVV10. The guest is counted from solid Hf, and the atom that it replaces from solid Si, which needn't be in equilibrium with this compound.", "search": "One Si atom was replaced in each of 3 of its planes. At each site, PET-MAD relaxed 32 starts up to 1.5 Å off the site, and DFT the lowest one or two that stayed within 2.4 Å of it and left the other atoms on theirs. Any structure in which whole planes of the film had slid was set aside, even if lower, since these values are for the unfaulted film. The guest may be lower between the atoms, on top of the face, or where a neighbour has filled the site, none of which is sought here, and nor is any barrier.", "known_errors": ["Our check against measurements, mostly quoted ones, had only lone atoms in pure metals, with no halogen and only two on a lattice site. It added the interstitials' zero-point energies. For the deepest H's energy against the enthalpy of solution in the bulk, in 14 cases (H), rev-vdW-DF2 was off by a mean 0.11 eV (24% of their mean size), and by 21% in the changes between them, which met our mark. The first figure is 42% in RPBE, 52% in BEEF-vdW and 23% in r²SCAN+rVV10. For the face's state against the deepest, beside the enthalpy of segregation, in 15 cases (C, S, Si and H), rev-vdW-DF2 was off by a mean 0.29 eV (23% of their mean size), and by 56% in the changes between them, which missed our mark. The first figure is 25% in RPBE, 25% in BEEF-vdW and 30% in r²SCAN+rVV10. Those on a lattice site were off by 0.70 eV (50%) and 0.75 eV (79%), against measurements that we had marked beforehand as weak.", "In random samples, the differences between a case's states and tops moved by a mean 0.01 eV (1% of their mean size) and at most 0.10 eV, in 174 cases, with two more k-points each way in rev-vdW-DF2. Lone atoms' formation energies then moved by a mean 0.01 eV (1% of their mean size) and at most 0.14 eV, in 171 cases. The Bader charges' grid wasn't tested.", "Our DFT code, a second code with its own datasets, differed on the energies between states and tops by a mean 0.02 eV (1% of their mean size) and at most 0.14 eV, in 122 cases, and in r²SCAN+rVV10 by a mean 0.02 eV (1% of their mean size) and at most 0.15 eV, in 122 cases. It didn't repeat the formation energies.", "On lattice sites, a larger slab moved those differences in rev-vdW-DF2 by a mean 0.11 eV (13% of their mean size) and at most 0.53 eV, in 18 cases, and the formation energies by a mean 0.09 eV (5% of their mean size) and at most 0.59 eV, in 20 cases.", "Between the atoms, a larger slab moved those differences in rev-vdW-DF2 by a mean 0.08 eV (4% of their mean size) and at most 0.37 eV, in 9 cases, and the formation energies by a mean 0.05 eV (4% of their mean size) and at most 0.20 eV, in 9 cases.", "With three times the starts, on the same potential, 1 of 119 states and 1 of 15 tops were new or over 0.05 eV lower."], "sites": [{"site_under_the_outermost_atoms_Å": 0.0, "the_guest_lies": "in the site", "formation_energy_eV": {"rev-vdW-DF2": -0.67, "RPBE": -0.58, "BEEF-vdW": -0.59, "r²SCAN+rVV10": -0.71, "range": "0.13 eV, 20% of their mean size", "signs": "agree"}, "energy_over_that_at_4.2_Å_eV": {"rev-vdW-DF2": -0.21, "RPBE": -0.3, "BEEF-vdW": -0.25, "r²SCAN+rVV10": -0.26, "range": "0.09 eV, 35% of their mean size", "signs": "agree"}, "in_rev-vdW-DF2": {"move_off_the_site_Å": 0.19, "height_over_the_clean_face's_outermost_atoms_Å": 0.19, "nearest_neighbours_Å": {"Ru": [2.68, 2.68, 2.71, 2.71, 2.79, 2.79], "Si": [2.89, 2.89, 3.05, 3.05]}, "bader_charge_e": 1.42, "largest_move_of_a_film_atom_Å": 0.16, "it_and_its_neighbours_Å": "Hf 0.00 0.00 0.19; Ru 1.50 2.19 -0.18; Ru -1.50 -2.19 -0.18; Ru -2.59 0.69 -0.16; Ru 2.59 -0.69 -0.16; Ru -0.51 1.38 -2.18; Ru 0.51 -1.38 -2.18; Si 1.00 -2.71 0.08; Si -1.00 2.71 0.08; Si -1.95 -0.69 -2.05; Si 1.95 0.69 -2.05"}}, {"site_under_the_outermost_atoms_Å": 2.1, "the_guest_lies": "in the site", "formation_energy_eV": {"rev-vdW-DF2": -0.55, "RPBE": -0.41, "BEEF-vdW": -0.47, "r²SCAN+rVV10": -0.59, "range": "0.18 eV, 36% of their mean size", "signs": "agree"}, "energy_over_that_at_4.2_Å_eV": {"rev-vdW-DF2": -0.09, "RPBE": -0.13, "BEEF-vdW": -0.13, "r²SCAN+rVV10": -0.14, "range": "0.05 eV, 41% of their mean size", "signs": "agree"}, "in_rev-vdW-DF2": {"move_off_the_site_Å": 0.04, "height_over_the_clean_face's_outermost_atoms_Å": -2.07, "nearest_neighbours_Å": {"Ru": [2.57, 2.57, 2.63, 2.63, 2.64, 2.64, 2.69, 2.69], "Si": [2.92, 2.92, 2.93, 2.93, 2.96, 2.96]}, "bader_charge_e": 1.46, "largest_move_of_a_film_atom_Å": 0.18, "it_and_its_neighbours_Å": "Hf 0.00 0.00 -2.07; Ru 0.52 -1.45 -0.01; Ru -0.52 1.45 -0.01; Ru 1.51 2.15 -2.18; Ru -1.51 -2.15 -2.18; Ru -2.54 0.70 -2.18; Ru 2.54 -0.71 -2.18; Ru 0.50 -1.42 -4.29; Ru -0.50 1.42 -4.29; Si -0.98 2.75 -2.06; Si 0.98 -2.75 -2.06; Si -1.93 -0.68 0.03; Si 1.93 0.68 0.03; Si -1.95 -0.69 -4.19; Si 1.95 0.69 -4.19"}}, {"site_under_the_outermost_atoms_Å": 4.2, "the_guest_lies": "in the site", "formation_energy_eV": {"rev-vdW-DF2": -0.46, "RPBE": -0.28, "BEEF-vdW": -0.35, "r²SCAN+rVV10": -0.45, "range": "0.18 eV, 47% of their mean size", "signs": "agree"}, "in_rev-vdW-DF2": {"move_off_the_site_Å": 0.05, "height_over_the_clean_face's_outermost_atoms_Å": -4.17, "nearest_neighbours_Å": {"Ru": [2.6, 2.6, 2.62, 2.62, 2.63, 2.63, 2.66, 2.66], "Si": [2.93, 2.93, 2.95, 2.96, 2.96, 2.96]}, "bader_charge_e": 1.45, "largest_move_of_a_film_atom_Å": 0.16, "it_and_its_neighbours_Å": "Hf 0.00 0.00 -4.17; Ru 0.51 -1.45 -2.07; Ru -0.51 1.45 -2.07; Ru 1.51 2.14 -4.21; Ru -1.51 -2.14 -4.21; Ru -2.53 0.71 -4.22; Ru 2.53 -0.71 -4.21; Ru -0.50 1.42 -6.35; Ru 0.50 -1.42 -6.35; Si -0.98 2.76 -4.18; Si 0.98 -2.76 -4.18; Si 1.95 0.69 -6.28; Si -1.95 -0.69 -6.28; Si -1.95 -0.68 -2.05; Si 1.95 0.69 -2.05"}}], "run_times": ["rev-vdW-DF2 single points on a crystal at several volumes in VASP, 3 runs (2 atoms): 280 to 395 s each on 16 vCPUs (AMD EPYC, Intel Xeon).", "RPBE single points on a crystal at several volumes in VASP, 3 runs (2 atoms): 23 to 37 s each on 16 vCPUs (AMD EPYC).", "BEEF-vdW single points on a crystal at several volumes in VASP, 3 runs (2 atoms): 395 to 448 s each on 16 vCPUs (AMD EPYC).", "r²SCAN+rVV10 single points on a crystal at several volumes in VASP, 3 runs (2 atoms): 89 to 367 s each on 16 vCPUs (AMD EPYC, Intel Xeon).", "a search with the learned potential PET-MAD, 4 runs (72 atoms): 39 to 60 s each on 16 vCPUs (AMD EPYC, Intel Xeon).", "rev-vdW-DF2 relaxation of a slab in VASP, with the learned potential PET-MAD choosing the steps, 5 runs (72 atoms): 981 to 1,318 s each on 16 vCPUs (AMD EPYC, Intel Xeon).", "rev-vdW-DF2 single point on a slab in VASP, with Bader's charges by critic2, 4 runs (72 atoms): 415 to 674 s each on 16 vCPUs (AMD EPYC, Intel Xeon).", "RPBE, BEEF-vdW and r²SCAN+rVV10 single points on a slab in VASP, 4 runs (72 atoms): 2,927 to 3,774 s each on 16 vCPUs (AMD EPYC, Intel Xeon).", "rev-vdW-DF2 test for spin in VASP, 4 runs (72 atoms): 1,899 to 9,410 s each on 16 vCPUs (AMD EPYC, Intel Xeon)."]}